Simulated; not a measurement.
{"series": "The ions of TiHₙ, in the gas", "what_changes": "the number of H ligands, n", "about": "These values are gathered from the members' own records, and the series may have further members that aren't given here. A pair of members is compared in the methods that have both. The methods disagree on it if two put it in opposite orders, each by more than any stated margin, and it's otherwise too close to tell if one is within that margin. Signs are counted likewise. A percentage is null where the mean size is within the margin. Agreement between methods doesn't show that they're right.", "quantities": [{"quantity": "the vertical ionisation energy, in eV", "methods_and_checks": ["Single points in PySCF, in a triple-zeta basis with diffuse functions (quadruple zeta for CCSD(T)), on ωB97X-D3(BJ) structures, with a shared spin–orbit shift and, unless the value is vertical, zero-point energy. A member may never have been made. The check that follows covers only the members that are marked as within it. On 24 measured vertical ionisation energies of transition metals' compounds (d⁰ and d¹⁰ halides and oxides, metallocenes and two carbonyls), ωB97M-V is off by a mean of 0.22 eV (2.3%), which passes the limit of 5% that was set beforehand, as do its trends."], "members": [{"member": "TiH", "ωB97M-V": 6.52, "PBE0-D3(BJ)": 6.71, "r²SCAN-D4": 6.87, "B2GP-PLYP-D3(BJ)": 6.53, "CCSD(T)": 6.57}, {"member": "TiH2", "ωB97M-V": 7.67, "PBE0-D3(BJ)": 7.71, "r²SCAN-D4": 7.73, "B2GP-PLYP-D3(BJ)": 7.75, "CCSD(T)": 7.68}, {"member": "TiH3", "ωB97M-V": 8.82, "PBE0-D3(BJ)": 8.76, "r²SCAN-D4": 8.62, "B2GP-PLYP-D3(BJ)": 8.8, "CCSD(T)": 8.7}, {"member": "TiH4", "note": "In the reference determinant of B2GP-PLYP-D3(BJ), TiH4⁺ at the neutral's structure is a mixture of spins (⟨S²⟩ is 1.11, against 0.75 for a pure doublet), which makes B2GP-PLYP-D3(BJ) less sure.", "ωB97M-V": 11.29, "PBE0-D3(BJ)": 11.07, "r²SCAN-D4": 11.02, "B2GP-PLYP-D3(BJ)": 11.49, "CCSD(T)": 11.23}], "agreement": {"margin": 0.05, "all methods": {"on_each_member's_sign": {"agree": 4, "disagree": 0}, "on_each_pair's_order": {"agree": 6, "disagree": 0}}, "PBE0-D3(BJ) against ωB97M-V": {"on_each_member's_sign": {"agree": 4, "disagree": 0}, "on_each_pair's_order": {"agree": 6, "disagree": 0}, "mean_difference": -0.0125, "mean_absolute_difference_as_percent_of_the_mean_size": 1.5, "mean_absolute_difference_in_changes_between_members_as_percent_of_their_mean_size": 8.6}, "r²SCAN-D4 against ωB97M-V": {"on_each_member's_sign": {"agree": 4, "disagree": 0}, "on_each_pair's_order": {"agree": 6, "disagree": 0}, "mean_difference": -0.015, "mean_absolute_difference_as_percent_of_the_mean_size": 2.6, "mean_absolute_difference_in_changes_between_members_as_percent_of_their_mean_size": 13.7}, "B2GP-PLYP-D3(BJ) against ωB97M-V": {"on_each_member's_sign": {"agree": 4, "disagree": 0}, "on_each_pair's_order": {"agree": 6, "disagree": 0}, "mean_difference": 0.0675, "mean_absolute_difference_as_percent_of_the_mean_size": 0.9, "mean_absolute_difference_in_changes_between_members_as_percent_of_their_mean_size": 4.7}, "CCSD(T) against ωB97M-V": {"on_each_member's_sign": {"agree": 4, "disagree": 0}, "on_each_pair's_order": {"agree": 6, "disagree": 0}, "mean_difference": -0.03, "mean_absolute_difference_as_percent_of_the_mean_size": 0.7, "mean_absolute_difference_in_changes_between_members_as_percent_of_their_mean_size": 3.8}}}, {"quantity": "the adiabatic ionisation energy, in eV", "methods_and_checks": ["Single points in PySCF, in a triple-zeta basis with diffuse functions (quadruple zeta for CCSD(T)), on ωB97X-D3(BJ) structures, with a shared spin–orbit shift and, unless the value is vertical, zero-point energy. A member may never have been made. Each ion has the lowest form that any start reached. Other isomers weren't searched for, and may lie lower. The check that follows covers only the members that are marked as within it. On 23 measured adiabatic ionisation energies of transition metals' compounds (small oxides, carbonyls, Cp compounds and three monofluorides), ωB97M-V is off by a mean of 0.22 eV (2.9%), which passes the limit of 5% that was set beforehand, as do its trends."], "members": [{"member": "TiH", "ωB97M-V": 6.5, "PBE0-D3(BJ)": 6.7, "r²SCAN-D4": 6.85, "B2GP-PLYP-D3(BJ)": 6.52, "CCSD(T)": 6.56}, {"member": "TiH2", "note": "TiH2⁺ has 1 new H–H contact at a bonding distance (0.77 Å). So this value isn't comparable with an intact ion's.", "ωB97M-V": 6.9, "PBE0-D3(BJ)": 6.86, "r²SCAN-D4": 6.9, "B2GP-PLYP-D3(BJ)": 6.82, "CCSD(T)": 7.11}, {"member": "TiH3", "note": "TiH3⁺ has 1 new H–H contact at a bonding distance (0.77 Å). So this value isn't comparable with an intact ion's.", "ωB97M-V": 7.07, "PBE0-D3(BJ)": 7.04, "r²SCAN-D4": 7.2, "B2GP-PLYP-D3(BJ)": 7.01, "CCSD(T)": 7.24}, {"member": "TiH4", "note": "TiH4⁺ has 2 new H–H contacts at a bonding distance (0.81 Å). So this value isn't comparable with an intact ion's. ωB97M-V is 0.39 eV from CCSD(T) for this value, so the main value is unsure. In ωB97M-V, TiH4⁺ is a mixture of spins (⟨S²⟩ is 1.00, against 0.75 for a pure doublet), and no energy is corrected for that. Its own record has more doubts.", "ωB97M-V": 7.27, "PBE0-D3(BJ)": 7.21, "r²SCAN-D4": 7.54, "B2GP-PLYP-D3(BJ)": 7.34, "CCSD(T)": 7.67}], "agreement": {"margin": 0.05, "all methods": {"on_each_member's_sign": {"agree": 4, "disagree": 0}, "on_each_pair's_order": {"agree": 5, "disagree": 0, "too_close_to_tell": 1}}, "PBE0-D3(BJ) against ωB97M-V": {"on_each_member's_sign": {"agree": 4, "disagree": 0}, "on_each_pair's_order": {"agree": 6, "disagree": 0}, "mean_difference": 0.0175, "mean_absolute_difference_as_percent_of_the_mean_size": 1.2, "mean_absolute_difference_in_changes_between_members_as_percent_of_their_mean_size": 31.9}, "r²SCAN-D4 against ωB97M-V": {"on_each_member's_sign": {"agree": 4, "disagree": 0}, "on_each_pair's_order": {"agree": 5, "disagree": 0, "too_close_to_tell": 1}, "mean_difference": 0.188, "mean_absolute_difference_as_percent_of_the_mean_size": 2.7, "mean_absolute_difference_in_changes_between_members_as_percent_of_their_mean_size": 48.0}, "B2GP-PLYP-D3(BJ) against ωB97M-V": {"on_each_member's_sign": {"agree": 4, "disagree": 0}, "on_each_pair's_order": {"agree": 6, "disagree": 0}, "mean_difference": -0.0125, "mean_absolute_difference_as_percent_of_the_mean_size": 0.8, "mean_absolute_difference_in_changes_between_members_as_percent_of_their_mean_size": 21.4}, "CCSD(T) against ωB97M-V": {"on_each_member's_sign": {"agree": 4, "disagree": 0}, "on_each_pair's_order": {"agree": 6, "disagree": 0}, "mean_difference": 0.21, "mean_absolute_difference_as_percent_of_the_mean_size": 3.0, "mean_absolute_difference_in_changes_between_members_as_percent_of_their_mean_size": 42.7}}}, {"quantity": "the adiabatic electron affinity, in eV", "methods_and_checks": ["Single points in PySCF, in a triple-zeta basis with diffuse functions (quadruple zeta for CCSD(T)), on ωB97X-D3(BJ) structures, with a shared spin–orbit shift and, unless the value is vertical, zero-point energy. A member may never have been made. Each ion has the lowest form that any start reached. Other isomers weren't searched for, and may lie lower. The check that follows covers only the members that are marked as within it. On 36 measured adiabatic electron affinities of transition metals' compounds (mostly oxides and carbonyls, with only two halides), ωB97M-V is off by a mean of 0.20 eV (9.8%), which passes the limit of 12% that was set beforehand, as do its trends."], "members": [{"member": "TiH", "note": "It's within the check.", "ωB97M-V": 0.67, "PBE0-D3(BJ)": 0.57, "r²SCAN-D4": 0.54, "B2GP-PLYP-D3(BJ)": 0.63, "CCSD(T)": 0.83}, {"member": "TiH2", "note": "It's within the check. The doublet of TiH2⁻ lies too close to its quartet to be sure of its spin.", "ωB97M-V": 0.54, "PBE0-D3(BJ)": 0.66, "r²SCAN-D4": 0.68, "B2GP-PLYP-D3(BJ)": 0.51, "CCSD(T)": 0.59}, {"member": "TiH3", "note": "It's within the check.", "ωB97M-V": 1.21, "PBE0-D3(BJ)": 1.19, "r²SCAN-D4": 1.14, "B2GP-PLYP-D3(BJ)": 1.09, "CCSD(T)": 1.11}, {"member": "TiH4", "note": "It's within the check.", "ωB97M-V": 1.79, "PBE0-D3(BJ)": 1.72, "r²SCAN-D4": 1.55, "B2GP-PLYP-D3(BJ)": 1.63, "CCSD(T)": 1.69}], "agreement": {"margin": 0.05, "all methods": {"on_each_member's_sign": {"agree": 4, "disagree": 0}, "on_each_pair's_order": {"agree": 5, "disagree": 1}}, "PBE0-D3(BJ) against ωB97M-V": {"on_each_member's_sign": {"agree": 4, "disagree": 0}, "on_each_pair's_order": {"agree": 5, "disagree": 1}, "mean_difference": -0.0175, "mean_absolute_difference_as_percent_of_the_mean_size": 7.4, "mean_absolute_difference_in_changes_between_members_as_percent_of_their_mean_size": 16.6}, "r²SCAN-D4 against ωB97M-V": {"on_each_member's_sign": {"agree": 4, "disagree": 0}, "on_each_pair's_order": {"agree": 5, "disagree": 1}, "mean_difference": -0.075, "mean_absolute_difference_as_percent_of_the_mean_size": 13.8, "mean_absolute_difference_in_changes_between_members_as_percent_of_their_mean_size": 28.0}, "B2GP-PLYP-D3(BJ) against ωB97M-V": {"on_each_member's_sign": {"agree": 4, "disagree": 0}, "on_each_pair's_order": {"agree": 6, "disagree": 0}, "mean_difference": -0.0875, "mean_absolute_difference_as_percent_of_the_mean_size": 8.3, "mean_absolute_difference_in_changes_between_members_as_percent_of_their_mean_size": 11.0}, "CCSD(T) against ωB97M-V": {"on_each_member's_sign": {"agree": 4, "disagree": 0}, "on_each_pair's_order": {"agree": 6, "disagree": 0}, "mean_difference": 0.0025, "mean_absolute_difference_as_percent_of_the_mean_size": 9.7, "mean_absolute_difference_in_changes_between_members_as_percent_of_their_mean_size": 21.7}}}, {"quantity": "the peak of the total cross section for ionisation by electrons, in Å²", "methods_and_checks": ["The binary-encounter-Bethe (BEB) model, on PySCF's Hartree–Fock orbitals with its threshold moved to DFT's ionisation energy, or on G₀W₀'s levels from ωB97X-D3(BJ). Both have core potentials beyond Ne. On 1 measured peak cross section of a transition metal's compound, BEB on Hartree–Fock's levels is off by 0.30 Å² (2.0%), but that is too few to judge."], "members": [{"member": "TiH", "BEB on Hartree–Fock's levels": 5.54, "BEB on G₀W₀'s levels": 6.07}, {"member": "TiH2", "BEB on Hartree–Fock's levels": 5.47, "BEB on G₀W₀'s levels": 5.83}, {"member": "TiH3", "BEB on Hartree–Fock's levels": 5.43, "BEB on G₀W₀'s levels": 5.64}, {"member": "TiH4", "BEB on Hartree–Fock's levels": 5.97, "BEB on G₀W₀'s levels": 5.9}], "agreement": {"BEB on G₀W₀'s levels against BEB on Hartree–Fock's levels": {"on_each_member's_sign": {"agree": 4, "disagree": 0}, "on_each_pair's_order": {"agree": 5, "disagree": 1}, "mean_difference": 0.258, "mean_absolute_difference_as_percent_of_the_mean_size": 5.2, "mean_absolute_difference_in_changes_between_members_as_percent_of_their_mean_size": 115.4}}}, {"quantity": "the mean static electronic polarisability, in Å³", "methods_and_checks": ["ωB97M-V without its VV10 term, in PySCF, with all electrons in x2c-TZVPPall and diffuse functions. The polarisability is the electronic part alone, from the dipole in small static fields. The check that follows covers only the members that are marked as within it. On 16 measured polarisabilities (of hydrides, halides, three metallocenes and OsO4), ωB97M-V is off by a mean of 0.31 Å³ (3.6%), which passes the limit of 6% that was set beforehand, as do its trends."], "members": [{"member": "TiH", "ωB97M-V": 15.3}, {"member": "TiH2", "ωB97M-V": 8.72}, {"member": "TiH3", "ωB97M-V": 7.16}, {"member": "TiH4", "ωB97M-V": 6.95}]}]}